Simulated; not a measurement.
{"formula": "NpO2Cl", "space_group": "P2_1/m", "property": "band gap", "method": {"name": "HSE06, without phonons or spin–orbit coupling", "program": "dft", "known_error": "We have no test on such magnets, and in our tests on four magnetic dioxides of actinides HSE06 missed the measured gap by 0.3 eV on average."}, "notes": ["Whether the gap is direct is judged in the zone of the magnetic cell, which is twice as large as the crystal's primitive cell and folds its bands.", "Spin–orbit coupling, which is left out, splits a partly filled f shell, and may change this gap markedly.", "The remaining notes are on the crystal's structure and ground state.", "A partly filled 5f shell has several states in r²SCAN, and a calculation can end in one that is up to 0.1 eV per atom above the lowest, with another gap and another ranking of the magnetic orders. An order of the 5f electrons can distort a crystal far more here than it really does: in our tests it strained a cubic one by 3.5%.", "The ground state's moments on neptunium are the spins alone, without the orbital moments that spin–orbit coupling brings. The real moments on neptunium, and their order, may be quite different, or they may vanish.", "r²SCAN puts the filled 5f levels of neptunium too high and the empty ones too low, so the real gap may be much wider than r²SCAN's, as it was by 1.5 to 2 eV in our tests of three dioxides.", "r²SCAN+rVV10 can choose the wrong magnetic order, or give one to a crystal that really has none."], "values": {"band_gap_eV": 2.89, "gap_type": "indirect", "least_direct_gap_eV": 2.95, "band_gap_with_spin_orbit_eV": null}, "structure": {"cell": {"a": 4.084, "b": 3.9, "c": 9.608, "beta": 101.81}, "sites": [["Np", "2e", 0.0514, 0.25, 0.1704], ["O", "2e", 0.0105, 0.25, 0.9236], ["O", "2e", 0.558, 0.25, 0.1725], ["Cl", "2e", 0.8058, 0.25, 0.6196]], "relaxed_in": "r²SCAN+rVV10", "starting_structure": "a guess, made by putting other elements into a known structure and scaling its cell"}, "ground_state": {"method": "r²SCAN+rVV10", "program": "dft", "energy_above_hull_meV_per_atom": 36, "band_gap_eV": 1.09, "band_gap_with_spin_orbit_eV": 0.84, "magnetic_order": "antiferromagnetic"}, "notes_on_the_results": {"notes": ["HSE06 with spin–orbit coupling isn't set up here for magnets. The change that the coupling makes in r²SCAN+rVV10 would leave a gap of 2.64 eV, but what it does to this partly filled shell there needn't hold in HSE06.", "The remaining notes are on the crystal's structure and ground state.", "The crystal's relaxation began in space group Cmcm with 8 atoms in the primitive cell, and didn't keep that symmetry."]}, "run_times": {"this_property": ["HSE06 single point with band energies, 2 runs (16 atoms, 32 k-points, bands at 6 k-points, spin-polarised): 9.5 to 17 min each on 16 vCPUs (Intel Xeon).", "PBEsol+U single point, 2 runs (16 atoms, 12 k-points, spin-polarised): 27 to 63 s each on 4 vCPUs (Intel Xeon).", "PBEsol+U search for the lowest filling of the orbitals (16 atoms, 12 k-points, spin-polarised, light settings): 2.1 min on 4 vCPUs (Intel Xeon).", "Together these used 7.4 vCPU-hours."]}}